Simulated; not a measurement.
{"reaction": "[Cu(NH₃)(H₂O)₄]²⁺ + e⁻ ⇌ [Cu(NH₃)(H₂O)₂]⁺ + 2 H₂O", "what": "Reduction of Cu(II) with 1 × ammonia, at a net charge of +2, to Cu(I), with no proton", "ligand": {"name": "ammonia", "as_a_neutral_molecule": "NH₃", "SMILES_without_its_movable_protons,_and_with_its_donors_numbered": "[NH3:1]"}, "about": "An equilibrium in water at 25 °C and infinite dilution, of the sort that decides what wet etches, cleans and polishes dissolve and keep in solution. A complex here has one central atom, and is given in its lowest form found, with whatever number of bound waters that has. Ions and ligands are crossed to fill series, so many of these species would really precipitate, polymerise or react further, or form too slowly to be seen, and none of that is considered.", "series": ["Reduction of M(II) with 1 × ammonia, at a net charge of +2, to M(I), with no proton", "Reduction of Cu(II) with 1 × L, at a net charge of +2, to Cu(I), with no proton", "Reduction of Cu(II) with n × ammonia, at a net charge of +2, to Cu(I), with no proton", "Reduction of Cu(II) with 1 × ammonia, at a net charge of q, to Cu(I), with no proton"], "method": {"solvent": "There are two models of the water, both inside a continuum. The fuller one gives each solute 12 explicit outer waters, beyond any that are bound to its centre. The other has no outer waters. The continuum has no hydrogen bonds, and hydrates small or highly charged ions too weakly, so without outer waters a reaction that neutralises charge is often too favourable by many powers of ten.", "structures": "The learned potential OrbMol-v2, with a cheap continuum and corrections from DFT, searched the number of bound waters, the donors, the protons' places, the shape and the conformation. The lowest forms were then relaxed in B3LYP-D4 by PySCF, in C-PCM water with SMD's radii, with def2-SVP on H to F, def2-TZVP on heavier atoms (less the main groups' f functions), and diffuse functions on N, chalcogens and halogens. They were ranked by their free energy in ωB97M-V, the main method, less 8 kJ/mol for each bound water, which is our estimate of its gain from outer waters. The lowest was given outer waters, as were any close second and any likely form with one or two more bound waters, which may last only among outer ones. The lowest of those was then taken, by that method and the potential's vibrations, or by DFT's own where those were in doubt. It's used in every method. The model with no outer waters uses the form from which that cluster was begun, which needn't be its own lowest. Except under its clusters, a species is described below as it is with no outer waters.", "outer_waters": "The learned potential searched about 250 arrangements of the outer waters on that form, and B3LYP-D4 relaxed the whole of the likeliest cluster in which the solute keeps its protons and ligands. Its vibrations are from one-sided differences of DFT's forces, less the potential's estimate of their anharmonic error. A solute X has the chemical potential of X(H₂O)₁₂, less that of (H₂O)₁₂ at a twelfth of the liquid's concentration. One minimum so stands for the liquid's many arrangements. Bound waters may come off as it relaxes, which leaves more than 12 outer ones, and those further ones are subtracted at water's own chemical potential. The solute's conformation isn't searched again among the waters, so it may keep an inner hydrogen bond that they would really open. A free ligand, or an ion with only water's ligands, usually has the mean of two or three independent searches. Any CCSD(T) value with outer waters is ωB97M-V's, plus what CCSD(T) changes in the reaction without them, in which each proton is for this counted as H₃O⁺ less H₂O. There is none if a species has another form among the waters.", "free_energies": "All methods share the terms for nuclear motion: a rigid rotor with B3LYP-D4's unscaled harmonic vibrations, from differences of its forces, with Grimme's free-rotor entropy for modes under about 100 cm⁻¹. Small imaginary wavenumbers, which waters' nearly free turns often give, count as real. The terms include the spin's multiplicity and the symmetry number, which for a complex and its clusters is that of its donors on the nearest ideal polyhedron, halved if it's chiral and its ligand isn't. A linear complex has the whole molecule's, if that is larger. Other forms, conformers and orbital degeneracy aren't counted. Solutes are at 1 mol/L, and water is the pure liquid.", "energies": "Final energies are single points by PySCF, in the def2-TZVPD basis with density fitting, in SMD's continuum of water at 25 °C, with SMD18's radii for Br and I and at least 2 Å for each metal. Elements past Kr have def2's scalar-relativistic core potentials, and there is no other relativity, no spin–orbit coupling and no counterpoise correction. The second continuum is C-PCM, with 1.2 times the van der Waals radii (1.32 Å for H, and at least 2.4 Å for metals) and no surface tensions. The values in a vacuum are on the same structures. There most ions with two or more negative charges don't bind their last electrons, which only the basis holds in. Open shells are unrestricted. Several fillings of the centre's open shell were tried where its levels lie close.", "water": "With outer waters, a water molecule's chemical potential is the step from (H₂O)₁₂ to (H₂O)₁₃, by the means of about 16 searches of each. Without them, it's that of one molecule in the continuum, at 55.34 mol/L.", "protons": "With outer waters, the proton's chemical potential is calculated, as the step from (H₂O)₁₂ to H⁺(H₂O)₁₂. Without them it isn't calculated: its hydration free energy is −1112.5 kJ/mol, which Tissandier and colleagues derived from measurements (as given by Kelly, Cramer and Truhlar, J. Phys. Chem. B 111, 408).", "electrons": "The electron is at the standard hydrogen electrode, with H₂ gas at 1 bar calculated in the same method.", "properties": "Charges, spins and Wiberg's bond orders are of ωB97M-V's orbitals in SMD, in intrinsic atomic orbitals that are built on the free atoms' Hartree–Fock orbitals. The frontier levels are that calculation's too, where the lowest empty one is often a diffuse state, and the dipole is about the centre of mass.", "tests": "Of 464 species that were searched again with twice the starts, 13 came out over 14 kJ/mol lower with outer waters, which is 2.5 powers of ten in a constant, and 13 as much higher. The largest fall was 25 kJ/mol. Of 925 searches of outer waters on ions that had several, 1 ended over 25 kJ/mol above their middle one, or the lower of two. Such a stray is left out, but wouldn't be noticed in a complex with a ligand, which nearly always has only one. In 189 reactions with no outer waters, ωB97M-V/def2-QZVPPD was 2.9 kJ/mol from the main method on average (4.2% of their free energies' mean size). In 189 reactions with no outer waters, ωB97M-V by Psi4 was 0.9 kJ/mol from the main method on average (1.3% of their free energies' mean size).", "runs": "The runs below include those on rival forms, whose warnings needn't apply to the forms that are used."}, "results": [{"model": "with 12 outer waters", "equation": "[Cu(NH₃)(H₂O)₄]²⁺ + e⁻ ⇌ [Cu(NH₃)(H₂O)₂]⁺ + 2 H₂O", "known_error": "Against 76 potentials that were measured, or follow from measured constants, ωB97M-V's values with 12 outer waters were 0.20 V off on average (34% of their mean size), with a mean error of +0.12. The other methods' average misses were: PBE0-D3(BJ) 0.19, r²SCAN-D4 0.31, CCSD(T) 0.08 (on 12). Between like-charged cases that differ only in the ion or the ligand, the 104 changes were off by 35% of their measured mean size, and 96% of the 83 of 0.2 V or more had the right sign. Within one oxidation state, the 46 changes were off by 14% of their measured mean size, and 100% of the 35 of 0.2 V or more had the right sign. The check of ωB97M-V, whose marks were 0.3 V, 50% and 85%, was passed. For the 13 with this case's charges, the mean error was +0.08, with a standard deviation of 0.17. For the 12 with this ion, the mean error was −0.09, with a standard deviation of 0.09. For the 5 with this ligand, the mean error was +0.09, with a standard deviation of 0.03.", "scatter": "Independent searches of one solute's outer waters scatter by about 6 kJ/mol, which here is a standard deviation of about 0.08 in the value.", "standard potential against the hydrogen electrode, in V": {"ωB97M-V": 0.14, "PBE0-D3(BJ)": 0.26, "r²SCAN-D4": 0.04}, "agreement": "The 3 methods agree in sign, and span 0.22, or 157% of ωB97M-V's value. They share the structures and the model of the water, whose errors aren't in that spread."}, {"model": "with no outer waters", "equation": "[Cu(NH₃)(H₂O)₄]²⁺ + e⁻ ⇌ [Cu(NH₃)(H₂O)₂]⁺ + 2 H₂O", "known_error": "Against 76 potentials that were measured, or follow from measured constants, ωB97M-V's values with no outer waters were 0.47 V off on average (83% of their mean size), with a mean error of +0.43. The other methods' average misses were: PBE0-D3(BJ) 0.36, r²SCAN-D4 0.27, LC-ωPBE-D3(BJ) 0.44, CCSD(T) 0.29 (on 12). Between like-charged cases that differ only in the ion or the ligand, the 104 changes were off by 29% of their measured mean size, and 99% of the 83 of 0.2 V or more had the right sign. Within one oxidation state, the 46 changes were off by 18% of their measured mean size, and 100% of the 35 of 0.2 V or more had the right sign. The check of ωB97M-V, whose marks were 0.3 V, 50% and 85%, was missed. For the 13 with this case's charges, the mean error was +0.54, with a standard deviation of 0.17. For the 12 with this ion, the mean error was +0.38, with a standard deviation of 0.18. For the 5 with this ligand, the mean error was +0.44, with a standard deviation of 0.12.", "standard potential against the hydrogen electrode, in V": {"ωB97M-V": 0.84, "PBE0-D3(BJ)": 0.64, "r²SCAN-D4": 0.45, "LC-ωPBE-D3(BJ)": 0.86}, "agreement": "The 4 methods agree in sign, and span 0.41, or 49% of ωB97M-V's value. They share the structures and the model of the water, whose errors aren't in that spread.", "in_another_continuum": {"ωB97M-V in C-PCM": 1.06}}], "free_energy's_parts_kJ_per_mol, with H₂ as the reductant": {"ωB97M-V energy in a vacuum": 513.0, "ωB97M-V SMD solvation": 604.3, "the protons' cited hydration": -1112.5, "B3LYP-D4 nuclear motion, with spin and symmetry": -85.9, "total with no outer waters": -81.1, "ωB97M-V change to the model with outer waters": 67.2, "total with 12 outer waters": -13.9}, "species": [{"species": "[Cu(NH₃)(H₂O)₄]²⁺", "spin": "doublet", "spins_tried": ["doublet"], "ωB97M-V_⟨S²⟩": 0.752, "coordination_number": 5, "shape": "square pyramidal", "opposite_each_other": ["H₂O and H₂O", "H₂O and NH₃"], "bonds_to_the_centre": [{"donor": "NH₃", "B3LYP-D4_lengths_Å": [1.979], "ωB97M-V_bond_orders": [0.3]}, {"donor": "H₂O", "B3LYP-D4_lengths_Å": [2.011, 2.047, 2.053, 2.232], "ωB97M-V_bond_orders": [0.17, 0.17, 0.17, 0.08]}], "ωB97M-V_charges_e": {"Cu": 1.45, "NH₃": 0.19, "H₂O, on average": 0.09}, "ωB97M-V_spin_on_the_centre": 0.76, "most_positive_proton": {"on": "O", "ωB97M-V_charge_e": 0.444, "B3LYP-D4_bond_length_Å": 0.972}, "ωB97M-V_levels_eV": {"highest filled": -11.36, "lowest empty": -1.139}, "ωB97M-V_dipole_D": 4.75, "ωB97M-V_SMD_solvation_energy_kJ_per_mol": -935.1, "B3LYP-D4_zero_point_energy_kJ_per_mol": 361.2, "symmetry_number": 1, "searched": {"relaxations by the learned potential": 264, "constitutions ranked by DFT": 8, "forms that DFT began to relax": 6}, "other_forms": [{"form": "[Cu(NH₃)(H₂O)₅]²⁺", "spin": "doublet", "shape": "octahedral", "donors": {"NH₃": 1, "H₂O": 5}, "free_energy_above_it_with_no_outer_waters_kJ_per_mol": {"ωB97M-V": -3.8, "PBE0-D3(BJ)": -1.1, "r²SCAN-D4": -4.3, "LC-ωPBE-D3(BJ)": 2.0}}, {"form": "[Cu(NH₃)(H₂O)₃]²⁺", "spin": "doublet", "shape": "square planar", "donors": {"NH₃": 1, "H₂O": 3}, "free_energy_above_it_with_no_outer_waters_kJ_per_mol": {"ωB97M-V": 16.9, "PBE0-D3(BJ)": 15.3, "r²SCAN-D4": 19.3, "LC-ωPBE-D3(BJ)": 13.3}}], "B3LYP-D4_harmonic_wavenumbers_cm⁻¹": "34 58 70 73 85 106 121 147 156 182 209 219 234 271 349 368 379 457 464 474 500 524 641 662 675 704 726 1238 1574 1577 1579 1586 1590 1613 3441 3550 3557 3731 3733 3736 3757 3803 3806 3807 3832", "B3LYP-D4_atoms_Å": "Cu 0.000 0.000 0.000; N -1.218 1.128 -1.078; H -1.741 0.574 -1.763; H -1.903 1.606 -0.483; H -0.703 1.849 -1.592; O -1.441 -1.446 0.148; O 1.193 1.589 0.519; O 1.068 -1.065 1.330; O 1.185 -0.767 -1.729; H -1.888 -1.678 -0.685; H -1.146 -2.291 0.528; H 1.955 1.688 -0.078; H 0.759 2.460 0.529; H 1.948 -0.698 1.520; H 1.213 -1.999 1.101; H 2.074 -1.076 -1.490; H 1.326 -0.128 -2.446", "forms_compared_with_outer_waters": {"about": "Each is from its own search, and as DFT left it. Their free energies are by ωB97M-V and the learned potential's vibrations, and are unsure by about 10 kJ/mol. ", "forms": [{"form": "[Cu(NH₃)(H₂O)₄]²⁺", "spin": "doublet", "shape": "square pyramidal", "donors": {"NH₃": 1, "H₂O": 4}, "free_energy_kJ_per_mol": 0}, {"form": "[Cu(NH₃)(H₂O)₅]²⁺", "spin": "doublet", "shape": "octahedral", "donors": {"NH₃": 1, "H₂O": 5}, "free_energy_kJ_per_mol": 8}]}, "its_clusters_with_outer_waters": [{"hydrogen_bonds_given_to_the_outer_waters": 10, "hydrogen_bonds_taken_from_them": 1, "ωB97M-V_charge_on_them_e": 0.59, "B3LYP-D4_bonds_to_the_centre_Å": {"NH₃": [2.001], "H₂O": [2.017, 2.03, 2.032, 2.261]}, "ωB97M-V_chemical_potential_less_that_with_no_outer_waters_kJ_per_mol": -31.9}], "the_first_cluster's_B3LYP-D4_atoms_Å": "Cu 0.000 0.000 0.000; N -1.522 0.856 -0.977; H -2.246 0.176 -1.215; H -1.971 1.613 -0.448; H -1.185 1.262 -1.856; O -1.111 -1.675 0.296; O 0.876 1.798 0.344; O 1.415 -0.811 1.187; O 1.041 -0.532 -1.935; H -1.651 -1.957 -0.496; H -0.552 -2.447 0.556; H 1.825 1.840 0.059; H 0.451 2.575 -0.105; H 2.346 -0.672 0.868; H 1.307 -1.793 1.253; H 1.763 -1.202 -1.921; H 1.485 0.277 -2.284; O 0.759 -3.438 1.164; H 1.215 -4.018 0.535; H 0.637 -3.966 1.995; O 3.371 -1.963 -2.038; H 3.520 -2.916 -1.942; H 3.719 -1.543 -1.214; O -2.574 -2.247 -1.861; H -2.726 -3.186 -2.044; H -2.012 -1.916 -2.609; O -0.315 3.886 -0.920; H -1.214 3.873 -0.509; H 0.048 4.770 -0.753; O 3.918 -0.510 0.206; H 4.681 -0.585 0.799; H 3.888 0.434 -0.098; O -0.893 -1.214 -3.728; H -1.234 -0.383 -4.092; H -0.165 -0.943 -3.112; O 0.415 -4.873 3.448; H 0.869 -4.479 4.210; H -0.516 -4.922 3.719; O -2.728 3.407 0.248; H -2.786 3.615 1.195; H -3.541 3.770 -0.138; O 3.380 1.962 -0.678; H 3.088 1.921 -1.627; H 3.904 2.770 -0.577; O 2.340 1.620 -3.108; H 2.688 0.988 -3.780; H 1.484 2.003 -3.411; O -0.197 2.596 -3.351; H -0.551 3.120 -4.084; H -0.255 3.178 -2.557; O 3.528 -0.481 -4.434; H 3.022 -0.958 -5.109; H 3.512 -1.066 -3.643"}, {"species": "[Cu(NH₃)(H₂O)₂]⁺", "spin": "singlet", "coordination_number": 3, "shape": "distorted T-shaped", "opposite_each_other": ["H₂O and NH₃"], "bonds_to_the_centre": [{"donor": "NH₃", "B3LYP-D4_lengths_Å": [1.941], "ωB97M-V_bond_orders": [0.27]}, {"donor": "H₂O", "B3LYP-D4_lengths_Å": [1.978, 2.33], "ωB97M-V_bond_orders": [0.17, 0.06]}], "ωB97M-V_charges_e": {"Cu": 0.72, "NH₃": 0.15, "H₂O, on average": 0.06}, "most_positive_proton": {"on": "O", "ωB97M-V_charge_e": 0.441, "B3LYP-D4_bond_length_Å": 0.971}, "ωB97M-V_levels_eV": {"highest filled": -8.848, "lowest empty": 0.523}, "ωB97M-V_dipole_D": 1.2, "ωB97M-V_SMD_solvation_energy_kJ_per_mol": -269.2, "B3LYP-D4_zero_point_energy_kJ_per_mol": 224.5, "symmetry_number": 1, "searched": {"relaxations by the learned potential": 264, "constitutions ranked by DFT": 8, "forms that DFT began to relax": 6}, "other_forms": [{"form": "[Cu(NH₃)(H₂O)₃]⁺", "spin": "singlet", "shape": "tetrahedral", "donors": {"NH₃": 1, "H₂O": 3}, "free_energy_above_it_with_no_outer_waters_kJ_per_mol": {"ωB97M-V": 10.7, "PBE0-D3(BJ)": 12.8, "r²SCAN-D4": 10.8, "LC-ωPBE-D3(BJ)": 14.2}}, {"form": "[Cu(NH₃)(H₂O)]⁺", "spin": "singlet", "shape": "linear", "donors": {"NH₃": 1, "H₂O": 1}, "free_energy_above_it_with_no_outer_waters_kJ_per_mol": {"ωB97M-V": -2.7, "PBE0-D3(BJ)": -3.7, "r²SCAN-D4": 0.9, "LC-ωPBE-D3(BJ)": -4.7}}], "B3LYP-D4_harmonic_wavenumbers_cm⁻¹": "30i 41 66 98 99 123 169 258 352 355 397 476 591 608 617 1217 1576 1581 1581 1583 3448 3546 3553 3752 3762 3822 3839", "B3LYP-D4_atoms_Å": "Cu 0.000 0.000 0.000; N -1.215 1.472 0.350; H -2.154 1.325 -0.030; H -0.871 2.350 -0.052; H -1.327 1.636 1.355; O 1.892 0.329 1.320; O 0.808 -1.678 -0.666; H 2.182 -0.477 1.776; H 0.493 -2.006 -1.524; H 1.778 -1.668 -0.728; H 1.740 0.970 2.033", "forms_compared_with_outer_waters": {"about": "Each is from its own search, and as DFT left it. Their free energies are by ωB97M-V and the learned potential's vibrations, and are unsure by about 10 kJ/mol. ", "forms": [{"form": "[Cu(NH₃)(H₂O)₂]⁺", "spin": "singlet", "shape": "T-shaped", "donors": {"NH₃": 1, "H₂O": 2}, "free_energy_kJ_per_mol": 0}, {"form": "[Cu(NH₃)(H₂O)₃]⁺", "spin": "singlet", "shape": "seesaw", "donors": {"NH₃": 1, "H₂O": 3}, "free_energy_kJ_per_mol": 13}]}, "its_clusters_with_outer_waters": [{"hydrogen_bonds_given_to_the_outer_waters": 6, "hydrogen_bonds_taken_from_them": 3, "ωB97M-V_charge_on_them_e": 0.2, "B3LYP-D4_bonds_to_the_centre_Å": {"NH₃": [1.926], "H₂O": [1.936, 2.533]}, "ωB97M-V_chemical_potential_less_that_with_no_outer_waters_kJ_per_mol": 10.2}], "the_first_cluster's_B3LYP-D4_atoms_Å": "Cu 0.000 0.000 0.000; N -1.631 0.457 0.917; H -1.677 -0.022 1.822; H -2.470 0.191 0.394; H -1.704 1.466 1.115; O 0.974 -1.108 2.058; O 1.529 -0.356 -1.134; H 1.736 -1.648 2.369; H 1.228 -0.790 -1.983; H 2.165 -1.011 -0.733; H 0.411 -0.887 2.841; O -0.563 -3.150 0.896; H -0.052 -2.418 1.314; H -1.422 -2.759 0.674; O 2.933 1.983 -0.619; H 2.482 1.195 -0.995; H 3.838 1.947 -0.965; O 4.779 -0.208 3.142; H 4.107 0.366 2.693; H 5.590 -0.106 2.621; O 1.065 -3.786 -1.272; H 0.414 -3.604 -0.553; H 1.890 -3.376 -0.933; O 2.006 2.949 3.905; H 2.274 2.333 3.174; H 2.144 3.840 3.551; O 3.187 -2.256 -0.219; H 4.077 -2.262 -0.603; H 3.308 -2.367 0.757; O -1.716 3.324 1.825; H -1.324 3.053 2.689; H -1.032 3.863 1.401; O 3.352 -2.416 2.491; H 3.970 -1.705 2.805; H 3.572 -3.220 2.984; O -0.611 2.380 4.182; H -0.944 2.773 5.003; H 0.353 2.629 4.133; O 2.694 1.144 2.002; H 2.040 0.410 1.952; H 2.810 1.468 1.075; O -0.825 -0.343 3.942; H -0.751 0.630 4.105; H -0.815 -0.754 4.819; O 0.609 -1.846 -3.140; H 1.182 -1.995 -3.907; H 0.733 -2.642 -2.558"}], "run_times": ["a search by a learned potential (OrbMol-v2, with a cheap continuum), with single points by B3LYP-D4 in C-PCM water in PySCF, 3 runs (3 to 20 atoms): 18 to 162 s each on 8 vCPUs (AMD EPYC).", "relaxation of the likeliest forms by B3LYP-D4 in C-PCM water, in PySCF (20 atoms): 511 s on 8 vCPUs (AMD EPYC).", "a search by a learned potential (OrbMol-v2, with a cheap continuum), with single points and forces by B3LYP-D4 in C-PCM water in PySCF, 2 runs (14 to 20 atoms): 92 to 234 s each on 8 vCPUs (AMD EPYC).", "relaxation of the likeliest forms by B3LYP-D4 in C-PCM water, in PySCF, 2 runs (3 to 14 atoms): 17 to 365 s each on 4 vCPUs (AMD EPYC).", "vibrations by B3LYP-D4 in C-PCM water, in PySCF, 5 runs (2 to 14 atoms): 5 to 315 s each on 4 vCPUs (AMD EPYC, Intel Xeon).", "def2-TZVPD single points in PySCF, in four functionals in SMD water, and in ωB97M-V also in C-PCM and a vacuum, 9 runs (2 to 20 atoms): 5 to 470 s each on 4 vCPUs (AMD EPYC, Intel Xeon).", "vibrations by B3LYP-D4 in C-PCM water, in PySCF, 3 runs (14 to 20 atoms): 134 to 463 s each on 16 vCPUs (AMD EPYC).", "a search of outer waters by a learned potential (OrbMol-v2, with a cheap continuum), 4 runs (47 to 56 atoms): 886 to 1,100 s each on 32 vCPUs (AMD EPYC).", "relaxation with outer waters by B3LYP-D4 in C-PCM water, in PySCF, 4 runs (47 to 56 atoms): 547 to 1,162 s each on 16 vCPUs (AMD EPYC, Intel Xeon).", "def2-TZVPD single points in PySCF, in three functionals in SMD water, 4 runs (47 to 56 atoms): 620 to 1,416 s each on 16 vCPUs (AMD EPYC, Intel Xeon).", "vibrations with outer waters by B3LYP-D4 in C-PCM water, in PySCF, 4 runs (47 to 53 atoms): 1,437 to 2,450 s each on 32 vCPUs (AMD EPYC).", "relaxation by B3LYP-D4 in C-PCM water, in PySCF (2 atoms): 17 s on 4 vCPUs (AMD EPYC)."]}